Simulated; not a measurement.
{"formula": "La3SbO7", "space_group": "Cmcm", "property": "large polarons", "method": {"name": "r²SCAN, by Fröhlich's model and Feynman's solution of it, from the band masses, the Born charges and the vibrations at Γ", "program": "dft", "known_error": "In our tests on six simple semiconductors and halides, the electrons' coupling lay within 20% of the value that follows from measurements in five (listed by Devreese, arXiv:cond-mat/0004497) and was half of it in CuCl (whose measured phonon we took from memory), and holes, edges of d or f bands and compounds of Pb, Bi or Po weren't tested."}, "notes": ["Spin–orbit coupling is left out. Where the edge is made of the p, d or f levels of Sb, it can change a mass severalfold, and the other values change with the mass.", "Masses are in electron masses, at the polar phonons' energy from each band edge, and α is the Fröhlich coupling. The model leaves out short-range forces, which can trap a carrier whatever its α.", "Here k is in the reciprocal vectors of the cell that is given.", "The remaining notes are on the crystal's structure and ground state.", "The gap in r²SCAN is typically 20 to 30% too narrow, by our tests."], "caution": "Some of these results are doubtful; see the notes after them.", "values": {"electron_frohlich_coupling": 2.76, "electron_polaron_binding_meV": 149, "electron_polaron_mass_m_e": 1.1, "hole_frohlich_coupling": 5.09, "hole_polaron_binding_meV": 293, "hole_polaron_mass_m_e": null, "mean_longitudinal_polar_phonon_meV": 52}, "structure": {"cell": {"a": 11.181, "b": 7.618, "c": 7.765}, "sites": [["La", "4a", 0, 0, 0], ["La", "8g", 0.2275, 0.2968, 0.25], ["Sb", "4b", 0, 0.5, 0], ["O", "4c", 0, 0.4242, 0.25], ["O", "8g", 0.1305, 0.0236, 0.25], ["O", "16h", 0.1243, 0.3167, 0.5345]], "relaxed_in": "r²SCAN", "starting_structure": "a calculated one from the Materials Project"}, "ground_state": {"method": "r²SCAN", "program": "dft", "energy_above_hull_meV_per_atom": 0, "magnetic_order": "none"}, "notes_on_the_results": {"notes": ["ε∞ is 4.18 and ε₀ is 30.2, and 1/ε∞ − 1/ε₀, as a mean over directions, is 0.203. The longitudinal polar modes that screen most lie between 21 and 84 meV. One mean stands for them only roughly.", "Electrons, at Γ: the conductivity mass is 0.62, and α uses ⟨√m⟩² = 0.63. Summed over the polar modes, α is 2.76, and with a mean phonon of 52 meV the length √(ħ/2mω) is 10.8 Å. The polaron is bound by 149 meV, and its mass is 1.1.", "Holes, at the zone-boundary point k = (1, 0, 0): the conductivity mass is 2.0, and α uses ⟨√m⟩² = 2.3. Summed over the polar modes, α is 5.09, and with a mean phonon of 53 meV the length √(ħ/2mω) is 5.6 Å. The polaron is bound by 293 meV, and its mass is 17. With the band's anisotropy, the coupling is taken to add to the polaron's mass as α = 6.34 would in a round band. By direction and band, the masses run from about 0.99 to 5.2 or more, so one mass stands for them only roughly. The polaron's mass counts as no value, since at so strong a coupling it rises steeply with any error in α, and the carrier may trap itself.", "The remaining notes are on the crystal's structure and ground state.", "Learned potentials relaxed some other structures of this formula and put them higher, and DFT didn't calculate them, so one may still be lower."]}, "run_times": {"this_property": ["r²SCAN DFPT Γ-point phonons, permittivity and Born charges with their ground state (22 atoms, 36 k-points, 192-point k-mesh for the field's response in a reduced basis): 6.4 min on 16 vCPUs (AMD EPYC).", "r²SCAN single point with band energies, 2 runs (22 atoms, 36 k-points, bands at 56 k-points): 10 to 11 s each on 16 vCPUs (AMD EPYC).", "r²SCAN single point with band energies (22 atoms, 36 k-points, bands at 10 k-points): 36 s on 4 vCPUs (Intel Xeon).", "Together these used 1.8 vCPU-hours."]}}